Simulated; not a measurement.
{"formula": "SrCaGa2N2", "space_group": "P4mm", "property": "surface energy and work function", "of": {"face": "(1 0 0)", "termination": "half a plane of SrGaN, with CaGaN at 1.85 Å beneath it as cut"}, "method": {"name": "r²SCAN on a slab", "program": "dft", "known_error": "In our r²SCAN tests, work functions were 0.2 eV too low on average and up to 0.7 (37 faces of 16 crystals), and five elements' mean surface energies within 21% of measurement; compounds' are untested."}, "notes": ["The surface stress is rough: in our test on one face of a metal, it went from 0.8 to 1.9 N/m with the mesh and the thickness.", "The cut leaves half of one plane on each side, and a face that ends in a whole plane can have very different values.", "The cut breaks 7.1 Ca–N (2.62 Å), 7.1 Sr–Ga (3.31 Å) and 7.1 Sr–N (2.62 Å) bonds per nm², for the two new faces together.", "The slab is bare and stoichiometric. A learned potential (PET-OMat) chose its cut and starting positions, from which r²SCAN relaxed it. A reconstruction may have been missed, and no other thickness was tried."], "structure": {"cell": {"a": 3.691, "c": 7.627}, "sites": [["Sr", "1a", 0, 0, 0], ["Ca", "1b", 0.5, 0.5, 0.3066], ["Ga", "1a", 0, 0, 0.5709], ["Ga", "1b", 0.5, 0.5, 0.7326], ["N", "1a", 0, 0, 0.3299], ["N", "1b", 0.5, 0.5, 0.9745]], "relaxed_in": "r²SCAN", "starting_structure": "a calculated one from the Open Quantum Materials Database", "slab": {"atoms": 48, "thickness_A": 14.8, "surface_cell": {"a": 7.38, "b": 7.63, "gamma": 90.0}}}, "values": {"surface_energy_J_per_m2": 0.8, "work_function_eV": 2.67, "tensile_surface_stress_averaged_over_directions_N_per_m": 0.2, "outer_atoms_move_out_from_slab_middle_A": {"Sr": 0.0, "Ga": -0.25, "N": -0.45}}, "ground_state": {"method": "r²SCAN", "program": "dft", "energy_above_hull_meV_per_atom": 50, "magnetic_order": "none"}, "notes_on_the_results": {"notes": ["Another cut of this face gives 0.87 J/m²."]}, "run_times": {"this_property": ["The learned potential PET-OMat, first guess at the structure, which DFT may not use (6 atoms): 10 s on 4 vCPUs (AMD EPYC).", "The learned potential PET-OMat, screening and relaxations of candidate slabs, 3 runs (at most 112 atoms): from 48 s (1 face) to 4.3 min (14 faces) on 16 vCPUs (AMD EPYC), summing to 6.8 min.", "r²SCAN relaxation in a fixed cell, 4 runs (cell with vacuum): from 17 s (12 atoms, 100 k-points, 5 steps) to 83 s (48 atoms, 25 k-points, 6 steps) on 16 vCPUs, summing to 3.1 min.", "r²SCAN single point, 4 runs: from 16 s (12 atoms, 1,152 k-points) to 93 s (48 atoms, 64 k-points, cell with vacuum) on 16 vCPUs (AMD EPYC), summing to 3.7 min.", "r²SCAN single point, 3 runs: from 33 s (6 atoms, 2,025 k-points) to 2.1 min (6 atoms, 2,200 k-points) on 4 vCPUs (Intel Xeon), summing to 3.5 min.", "Together these used 3.9 vCPU-hours.", "These runs were for 4 cuts of its faces together."]}}